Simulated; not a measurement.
{"formula": "RbCu2Br2Cl", "space_group": "Cmcm", "property": "electric field gradients and quadrupole couplings", "method": {"name": "r²SCAN+rVV10", "program": "dft", "known_error": "In our tests on 74 crystals, 83 quadrupole couplings of various elements lay typically 10% from the measured ones, and within 25% four times in five, though small ones can be far off."}, "notes": ["The gradients are for atoms at rest. Vzz is the tensor's principal value of largest size. A coupling is the size of eQVzz/h, for the isotope's tabulated quadrupole moment Q (Stone, IAEA, INDC(NDS)-0833, 2021).", "The remaining notes are on the crystal's structure and ground state.", "r²SCAN binds monovalent Cu in halides too weakly against divalent Cu and the metal, by 0.3 to 0.5 eV for each Cu atom in our tests against measurement. So it makes the real CuCl, CuBr and CuI unstable, and halides with less Cu too stable.", "r²SCAN+rVV10 puts Cu's and Ag's filled d levels too high, so such a compound's gap is typically 1 to 2 eV too narrow, and can close."], "structure": {"cell": {"a": 9.926, "b": 12.252, "c": 5.146}, "sites": [["Rb", "4c", 0, 0.2054, 0.25], ["Cu", "8e", 0.3339, 0, 0], ["Br", "8g", 0.2102, 0.8679, 0.25], ["Cl", "4c", 0, 0.6039, 0.25]], "relaxed_in": "r²SCAN+rVV10", "starting_structure": "a calculated one from the Alexandria database"}, "values": {"sites": {"Rb": {"Vzz_1e21_V_per_m2": 2.75, "asymmetry": 0.05, "isotope": "87Rb", "quadrupole_coupling_size_MHz": 8.89, "highest_NQR_line_MHz": 4.45}, "Cu": {"Vzz_1e21_V_per_m2": 2.87, "asymmetry": 0.8, "Vzz_axis": "at 89° to its shortest bond (to Br)", "isotope": "63Cu", "quadrupole_coupling_size_MHz": 15.3, "highest_NQR_line_MHz": 8.4}, "Br": {"Vzz_1e21_V_per_m2": 19.7, "asymmetry": 0.74, "isotope": "79Br", "quadrupole_coupling_size_MHz": 147, "highest_NQR_line_MHz": 79.8}, "Cl": {"Vzz_1e21_V_per_m2": 4.3, "asymmetry": 0.13, "isotope": "35Cl", "quadrupole_coupling_size_MHz": 8.49, "highest_NQR_line_MHz": 4.26}}}, "ground_state": {"method": "r²SCAN+rVV10", "program": "dft", "energy_above_hull_meV_per_atom": 28, "magnetic_order": "none"}, "notes_on_the_results": {"notes": ["By Löwdin's projections, Cu's d orbitals hold 9.90 electrons, and dxy + dx²−y² − (dxz + dyz)/2 − dz² is +0.01, with z along the axis of Vzz. These counts move charge from anions to cations, so they compare only between sites with like neighbours, and to about 0.03 electron. A positive imbalance makes Vzz more positive, but uneven p orbitals, which aren't counted, often outweigh it."]}, "run_times": {"this_property": ["r²SCAN+rVV10 single point with electric field gradients (12 atoms, 120 k-points): 42 s on 4 vCPUs (Intel Xeon).", "r²SCAN+rVV10 single point (12 atoms, 120 k-points): 59 s on 4 vCPUs (Intel Xeon).", "Together these used 6.7 vCPU-minutes."]}}